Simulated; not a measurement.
{"title": "H₂S(g) → SH* + H*, at the two atoms of one dimer (bare As and bare As) on GaAs(001)-c(4×4)β", "sort": "dissociative adsorption", "process": "epitaxy on GaAs from the vapour, or its doping, pretreatment or contamination", "equation": "H₂S(g) → SH* + H*", "surface": "GaAs(001)-c(4×4)β: blocks of three As dimers on a whole layer of As. It is clean. The site is the two atoms of one dimer (As and As), which are bare. That dimer is the middle one of its block. In the equation, * marks a group on the surface.", "molecules": ["hydrogen sulfide"], "series": [{"series": "dissociative adsorption, as the reaction changes (crystal: GaAs; face: (001)-c(4×4)β; cover of the other sites: none; at the two atoms of one dimer (bare As and bare As))", "what_changes": "the reaction", "here": "H₂S(g) → SH* + H*"}, {"series": "dissociative adsorption, as the crystal changes (reaction: H₂S(g) → SH* + H*; face: (001)-c(4×4)β; cover of the other sites: none; at the two atoms of one dimer (bare As and bare As))", "what_changes": "the crystal", "here": "GaAs"}, {"series": "dissociative adsorption, as the face changes (reaction: H₂S(g) → SH* + H*; crystal: GaAs; cover of the other sites: none)", "what_changes": "the face", "here": "(001)-c(4×4)β, at the two atoms of one dimer (bare As and bare As)"}], "method": {"slab": "The slab has 8 atomic layers, and was built at the bulk's r²SCAN+rVV10 lattice constants. Its lowest two layers are held, as is the underside's ending of H on three dangling bonds in four. The top's reconstruction and cover were chosen, and weren't tested against others. For this record DFT relaxed all but the 28 held atoms of the slab's 74 (Ga₂₄As₃₈H₁₂), in a periodic cell of 11.30 by 11.30 Å at 90° (1.28 nm²) that is 27.5 Å high.", "dft": "Plane-wave PAW DFT in our DFT code, with a cutoff of 510 eV (around which the plane waves fade out), a 2×2 mesh of k-points shifted from Γ by 0.5 and 0.5 of a step, Gaussian smearing of 0.02 eV and a dipole correction. Each gas is one molecule in a box, at the same cutoff. Structures were converged on r²SCAN+rVV10's own forces, to 0.03 eV/Å unless a doubt says otherwise, by our optimiser, in which a learned potential only chooses the next point. Each energy is then a single point with a search for lower electronic states, magnetic ones included. The values in HSE06-D3(BJ), rev-vdW-DF2 and RPBE are such single points on r²SCAN+rVV10's structures, and not those methods' own minima or saddles. RPBE has no dispersion term, so can put a state that dispersion binds, as it does a large adsorbed molecule, far too high.", "search": "Paths were searched with the potential PET-MAD (PET-MAD-S 1.6, learned from r²SCAN without spin), with D3(BJ) added. From 2 choices of reacting atoms it relaxed 107 poses with the bonds half made, tried to climb from 13 of them to saddles, and drove the bonds from 10 other starts, and found 23 paths, repeats included. 2 of the lowest paths were then tried in DFT. The record gives one that runs downhill from the gas if there is one, and otherwise the lowest, preferring those without side reactions. Each saddle has a negative curvature in DFT, and was followed down on both sides. A lower path, or another reaction altogether, may exist. Any barrier between the gas and the path's start wasn't searched for in DFT. For the product and adsorbed gas, DFT also began from a like step's form, with this step's elements put in and relaxed on a learned potential.", "zero_point_terms": "They are harmonic, from the vibrations of 9 atoms at and around the reacting bonds, with all the others held. Each is for r²SCAN+rVV10's own states, and needn't suit a method whose value is between others.", "warnings": "The optimiser's points go through the program's interface for dynamics, which can warn of a trajectory's energy whenever the search jumps to an unrelated structure. A real change of electronic state at a given structure shows against its single point, and is then listed as a doubt."}, "known_errors": ["This sort of step missed our check against measurements. Against 3 measured activation energies of hydrides' and HCl's sticking on Si(001) and Ge(001), with zero-point terms added and the lowest of our mechanisms for each, r²SCAN+rVV10 was off by 0.33 eV on average (98% of their mean size), and too low in each. On the same structures the error was 0.26 eV (77%) in HSE06-D3(BJ), 0.21 eV (62%) in rev-vdW-DF2, 0.19 eV (57%) in RPBE. An apparent activation energy of sticking is only a rough measure of the saddle's energy from the gas.", "In 94 random steps of this kind, a second search with two to four times the tries found a path more than 0.1 eV lower, or one with no barrier, in 6, where barriers averaged 1.0 eV. Six slower ones hadn't ended, and neither search can find a mechanism that wasn't among its routes.", "On our structures, mostly of non-metals, VASP's single points repeated 133 of r²SCAN+rVV10's barriers to 0.008 eV on average (1% of their mean size), and 159 reaction energies to 0.012 eV (1%). A finer k-mesh moved such values by under 0.01 eV on average (under 1%), and by 0.17 eV at most.", "Energies are electronic ones, extrapolated to no smearing, with no zero-point, thermal or entropy terms and no spin–orbit coupling. They hold for this slab and coverage, and the slab's size wasn't varied for this case."], "reacting_bonds": {"site_and_mechanism": "SH goes to a surface As atom and H to the other", "bonds_to_form": ["S75–As6", "H76–As4"], "bonds_to_break": ["S75–H76"], "bonds_free_to_break_or_stay": ["As4–As6"]}, "outcome": "One saddle was found on the path.", "values": [{"quantity": "barrier", "definition": "The energy of the saddle less that of the adsorbed complex. The path itself starts 0.04 eV above the latter, and no barrier between those two was calculated.", "eV": {"r²SCAN+rVV10": 1.39, "HSE06-D3(BJ)": 1.5, "rev-vdW-DF2": 1.27, "RPBE": 1.4}, "agreement": "The slab's 3 methods with dispersion span 0.23 eV, or 17% of r²SCAN+rVV10's value.", "zero_point_term_to_add_eV": {"r²SCAN+rVV10": -0.05}}, {"quantity": "saddle's energy from the gas", "definition": "The energy of the saddle less that of the reactants apart. It's negative where the saddle lies below the gas's level.", "eV": {"r²SCAN+rVV10": 1.14, "HSE06-D3(BJ)": 1.16, "rev-vdW-DF2": 1.05, "RPBE": 1.5}, "agreement": "The slab's 3 methods with dispersion agree on the sign, and span 0.11 eV, or 10% of r²SCAN+rVV10's value. RPBE, without dispersion, has the same sign as r²SCAN+rVV10.", "zero_point_term_to_add_eV": {"r²SCAN+rVV10": -0.02}}, {"quantity": "reverse barrier", "definition": "The energy of the saddle less that of the path's end.", "eV": {"r²SCAN+rVV10": 0.3, "HSE06-D3(BJ)": 0.34, "rev-vdW-DF2": 0.25, "RPBE": 0.27}, "agreement": "The slab's 3 methods with dispersion span 0.09 eV, or 30% of r²SCAN+rVV10's value.", "zero_point_term_to_add_eV": {"r²SCAN+rVV10": -0.06}}, {"quantity": "largest rise", "definition": "Each method's own largest rise from one state to a later one, between the reactants and the products, among the states that it calculated. In r²SCAN+rVV10 it's from the adsorbed complex to the saddle.", "eV": {"r²SCAN+rVV10": 1.39, "HSE06-D3(BJ)": 1.5, "rev-vdW-DF2": 1.27, "RPBE": 1.5}, "agreement": "The slab's 3 methods with dispersion span 0.23 eV, or 17% of r²SCAN+rVV10's value.", "zero_point_term_to_add_eV": {"r²SCAN+rVV10": -0.05}}, {"quantity": "adsorption energy", "definition": "The energy of the adsorbed complex less that of the reactants apart. It's negative where the gas binds, before it reacts. Only places near the reacting sites were searched.", "eV": {"r²SCAN+rVV10": -0.25, "HSE06-D3(BJ)": -0.34, "rev-vdW-DF2": -0.23, "RPBE": 0.09}, "agreement": "The slab's 3 methods with dispersion agree on the sign, and span 0.11 eV, or 44% of r²SCAN+rVV10's value. RPBE, without dispersion, has the opposite sign to r²SCAN+rVV10.", "zero_point_term_to_add_eV": {"r²SCAN+rVV10": 0.03}}, {"quantity": "reaction energy", "definition": "The energy of the path's end less that of the reactants apart. It's negative where the step releases energy. The product is the minimum in which this path ends, and may not be the lowest.", "eV": {"r²SCAN+rVV10": 0.85, "HSE06-D3(BJ)": 0.82, "rev-vdW-DF2": 0.8, "RPBE": 1.23}, "agreement": "The slab's 3 methods with dispersion agree on the sign, and span 0.05 eV, or 6% of r²SCAN+rVV10's value. RPBE, without dispersion, has the same sign as r²SCAN+rVV10.", "zero_point_term_to_add_eV": {"r²SCAN+rVV10": 0.04}}, {"quantity": "reaction energy to the lowest product found", "definition": "The same equation's energy, to the lowest product of a separate search over sites and conformers, which was built by rule and relaxed by DFT. No path to that product was calculated. This case's series take this value. Its route or site, before it relaxed: SH goes to a surface As atom and H to the other. In it As4 is bonded to H76, As11 and As10; As6 is bonded to S75, As12 and As14; S75 is bonded to H77 and As6; H76 is bonded to As4.", "eV": {"r²SCAN+rVV10": -0.24, "HSE06-D3(BJ)": -0.35, "rev-vdW-DF2": -0.14, "RPBE": 0.31}, "agreement": "The slab's 3 methods with dispersion agree on the sign, and span 0.21 eV, or 87% of r²SCAN+rVV10's value. RPBE, without dispersion, has the opposite sign to r²SCAN+rVV10."}], "rate_constants": {"about": "log₁₀ of rates in s⁻¹ over one saddle at one site, by harmonic transition-state theory. Each takes its method's energies, and r²SCAN+rVV10's quantum vibrations of the atoms that the zero-point terms cover, with those under 50 cm⁻¹ raised to that. The spread is that of the methods with dispersion. It isn't the whole error, since tunnelling, other paths, anharmonic motion and the other atoms' entropy are left out. None is given where a barrier is too low for the theory, or from a molecule that the method binds by under 3kT. They haven't been checked against measurements, and aren't rates of growth or etching.", "tables": [{"of": "From the gas over the saddle. It's for a free site and an ideal gas at 1 Torr, and holds while adsorbed molecules mostly desorb again. None is given where they would mostly fill the site.", "rates": [{"celsius": 400, "log10_per_second": {"r²SCAN+rVV10": -6.0, "HSE06-D3(BJ)": -6.1, "rev-vdW-DF2": -5.2, "RPBE": -8.6}, "spread_in_decades": 0.9}, {"celsius": 550, "log10_per_second": {"r²SCAN+rVV10": -4.3, "HSE06-D3(BJ)": -4.4, "rev-vdW-DF2": -3.7, "RPBE": -6.5}, "spread_in_decades": 0.7}, {"celsius": 700, "log10_per_second": {"r²SCAN+rVV10": -3.2, "HSE06-D3(BJ)": -3.2, "rev-vdW-DF2": -2.6, "RPBE": -5.0}, "spread_in_decades": 0.6}]}, {"of": "From the adsorbed complex over the saddle. The molecule can desorb instead, so this doesn't rank gases by how readily they react.", "rates": [{"celsius": 400, "log10_per_second": {"r²SCAN+rVV10": 1.2, "HSE06-D3(BJ)": 0.4, "rev-vdW-DF2": 2.1, "RPBE": null}, "spread_in_decades": 1.7}, {"celsius": 550, "log10_per_second": {"r²SCAN+rVV10": 3.0, "HSE06-D3(BJ)": 2.4, "rev-vdW-DF2": null, "RPBE": null}}, {"celsius": 700, "log10_per_second": {"r²SCAN+rVV10": null, "HSE06-D3(BJ)": 3.7, "rev-vdW-DF2": null, "RPBE": null}}]}, {"of": "Backwards from the path's end over the saddle.", "rates": [{"celsius": 400, "log10_per_second": {"r²SCAN+rVV10": 10.9, "HSE06-D3(BJ)": 10.5, "rev-vdW-DF2": 11.2, "RPBE": 11.1}, "spread_in_decades": 0.7}, {"celsius": 550, "log10_per_second": {"r²SCAN+rVV10": 11.2, "HSE06-D3(BJ)": 11.0, "rev-vdW-DF2": 11.5, "RPBE": 11.4}, "spread_in_decades": 0.5}, {"celsius": 700, "log10_per_second": {"r²SCAN+rVV10": 11.5, "HSE06-D3(BJ)": 11.3, "rev-vdW-DF2": 11.8, "RPBE": 11.6}, "spread_in_decades": 0.5}]}]}, "states": {"about": "All of these are r²SCAN+rVV10's, unless a key names another method. An atom's number is its place in the cell, and a bonded neighbour is any atom within about 1.3 times the sum of the covalent radii, which at a saddle can be a mere contact. Energies count from the surface before the step, with any arriving gas far away. An imaginary wavenumber is from DFT's curvature along a direction that the optimiser's model gave, so its size is a lower limit. Stiff vibrations are the harmonic ones above 1300 cm⁻¹, of the atoms around the reacting bonds alone. Bader's charges are left out where their basins were doubtful, and on a slab with covalent bonds between like atoms, where their signs can mislead. Löwdin's are on another scale, and are too positive by the electrons that their orbitals miss, as their mean shows. A slab's gap and edges are those of the whole thin slab at its k-points, surface states and underside included, so they aren't the material's own. Those points omit Γ, so they can overstate even the slab's gap, and serve only to compare states. Where a molecule has no bound empty level, its LUMO is a state of its box. The dipole is the whole cell's, and is positive where its positive end is on top.", "in_order": [{"state": "the surface before the step", "is": "a minimum", "lengths_Å": {"As4–As6": 2.57}, "bonded_neighbours_Å": {"As4": "As10 2.50, As11 2.50, As6 2.57", "As6": "As12 2.50, As14 2.50, As4 2.57"}, "loewdin_charges_e": {"As4": 0.08, "As6": 0.08, "mean of all atoms": 0.03}, "gap_eV": {"r²SCAN+rVV10": 1.23, "HSE06-D3(BJ)": 1.66}, "band_edges_from_the_vacuum_eV": {"r²SCAN+rVV10": {"highest_filled": -5.29, "lowest_empty": -4.06}, "HSE06-D3(BJ)": {"highest_filled": -5.51, "lowest_empty": -3.84}}, "dipole_e_Å": -0.42}, {"state": "the arriving gas", "is": "a molecule of H₂S", "lengths_Å": {"S75–H76": 1.34}, "stiff_vibrations_per_cm": [2704, 2718], "bonded_neighbours_Å": {"S75": "H76 1.34, H77 1.34", "H76": "S75 1.34"}, "loewdin_charges_e": {"S75": -0.18, "H76": 0.17, "mean of all atoms": 0.05}, "homo_lumo_gap_eV": {"r²SCAN+rVV10": 6.17, "HSE06-D3(BJ)": 6.45}}, {"state": "the adsorbed complex", "is": "a minimum off the path, the lowest that was found with the gas whole, which may lie at another site", "energy_eV": -0.25, "lengths_Å": {"S75–H76": 1.34, "H77–As9": 2.92, "S75–As4": 3.74}, "stiff_vibrations_per_cm": [2647, 2673], "bonded_neighbours_Å": {"As4": "As11 2.50, As10 2.50, As6 2.57", "As9": "Ga17 2.45, Ga19 2.45, As3 2.48", "S75": "H76 1.34, H77 1.35", "H76": "S75 1.34", "H77": "S75 1.35"}, "loewdin_charges_e": {"As4": 0.1, "As9": -0.1, "S75": -0.16, "H76": 0.15, "H77": 0.16, "mean of all atoms": 0.03}, "gap_eV": {"r²SCAN+rVV10": 1.21, "HSE06-D3(BJ)": 1.65}, "dipole_e_Å": -0.48}, {"state": "the path's start", "is": "a minimum", "energy_eV": -0.21, "lengths_Å": {"S75–As6": 3.76, "H76–As4": 3.41, "S75–H76": 1.34, "As4–As6": 2.57}, "stiff_vibrations_per_cm": [2680, 2702], "bonded_neighbours_Å": {"As4": "As10 2.50, As11 2.51, As6 2.57", "As6": "As12 2.50, As14 2.50, As4 2.57", "S75": "H76 1.34, H77 1.34", "H76": "S75 1.34"}, "loewdin_charges_e": {"As4": 0.07, "As6": 0.07, "S75": -0.14, "H76": 0.17, "mean of all atoms": 0.03}, "gap_eV": {"r²SCAN+rVV10": 1.24, "HSE06-D3(BJ)": 1.68}, "dipole_e_Å": -0.23}, {"state": "the saddle", "is": "a saddle", "energy_eV": 1.14, "lengths_Å": {"S75–As6": 2.68, "H76–As4": 1.58, "S75–H76": 2.11, "As4–As6": 2.53}, "angles_deg": {"H76–S75–As6": 72, "As4–As6–S75": 75, "S75–H76–As4": 118, "As6–As4–H76": 85}, "imaginary_wavenumber_per_cm": 572, "stiff_vibrations_per_cm": [1749, 2655], "bonded_neighbours_Å": {"As4": "H76 1.58, As11 2.49, As10 2.51, As6 2.53", "As6": "As14 2.51, As4 2.53, As12 2.73, S75 2.68", "S75": "H77 1.35, As6 2.68", "H76": "As4 1.58"}, "loewdin_charges_e": {"As4": 0.26, "As6": 0.2, "S75": -0.31, "H76": 0.09, "mean of all atoms": 0.03}, "gap_eV": {"r²SCAN+rVV10": 1.03, "HSE06-D3(BJ)": 1.47}, "dipole_e_Å": -0.42}, {"state": "the path's end", "is": "a minimum", "energy_eV": 0.85, "lengths_Å": {"S75–As6": 2.35, "H76–As4": 1.51, "S75–H76": 3.26, "As4–As6": 2.56}, "stiff_vibrations_per_cm": [2178, 2629], "bonded_neighbours_Å": {"As4": "H76 1.51, As11 2.48, As10 2.51, As6 2.56", "As6": "S75 2.35, As14 2.53, As4 2.56, As12 2.98", "S75": "H77 1.35, As6 2.35", "H76": "As4 1.51"}, "loewdin_charges_e": {"As4": 0.29, "As6": 0.28, "S75": -0.23, "H76": 0.06, "mean of all atoms": 0.03}, "gap_eV": {"r²SCAN+rVV10": 0.85, "HSE06-D3(BJ)": 1.28}, "dipole_e_Å": -0.26}]}, "structures": {"about": "Positions in Å of the reacting groups and the atoms that hold them, with the vacuum along +z. The slab is periodic in its plane, so two bonded atoms may be printed a cell apart. The minima and saddles are r²SCAN+rVV10's.", "the path's start": "As4 6.21 6.18 16.73; As6 8.03 8.01 16.75; As10 7.17 4.41 15.26; As11 4.41 7.18 15.30; As12 9.80 7.06 15.27; As14 7.06 9.81 15.30; S75 5.65 8.43 19.63; H76 5.10 7.21 19.78; H77 6.84 8.00 20.08", "the saddle": "As4 6.23 6.24 16.49; As6 7.86 8.10 16.99; As10 7.24 4.31 15.24; As11 4.30 7.25 15.29; As12 9.80 7.12 15.34; As14 6.99 9.85 15.42; S75 5.98 8.29 18.90; H76 5.80 6.39 18.00; H77 6.94 7.73 19.66", "the path's end": "As4 6.19 6.26 16.42; As6 7.69 8.17 17.21; As10 7.26 4.34 15.21; As11 4.22 7.26 15.29; As12 9.82 7.14 15.40; As14 6.94 9.87 15.49; S75 6.17 8.74 18.92; H76 5.71 5.73 17.75; H77 6.72 7.75 19.66"}, "run_times": ["relaxations with the learned potential PET-MAD and D3(BJ) (74 atoms): 26 s on 8 vCPUs (AMD EPYC).", "search for the step's paths with the learned potential PET-MAD and D3(BJ) (77 atoms): 717 s on 16 vCPUs (AMD EPYC).", "r²SCAN+rVV10 relaxation in our DFT code, with the learned potential PET-MAD choosing the steps, 12 runs (74 to 77 atoms): 61 to 203 s each on 16 vCPUs (AMD EPYC, AMD EPYC 9755, Intel Xeon Platinum 8488C).", "r²SCAN+rVV10 single point in our DFT code, with a search for lower electronic states, 15 runs (74 to 77 atoms): 113 to 443 s each on 16 vCPUs (AMD EPYC, AMD EPYC 9755, Intel Xeon, Intel Xeon 6975P-C).", "r²SCAN+rVV10 relaxation of a molecule in our DFT code, with the learned potential PET-MAD choosing the steps (3 atoms): 16 s on 8 vCPUs (AMD EPYC).", "r²SCAN+rVV10 single point of a molecule in our DFT code, with a search for lower electronic states (3 atoms): 17 s on 8 vCPUs (AMD EPYC).", "r²SCAN+rVV10 search for saddles and their ends in our DFT code, with the learned potential PET-MAD choosing the steps (77 atoms): 1,448 s on 16 vCPUs (AMD EPYC 9755).", "search for the lowest product with the learned potential PET-MAD and D3(BJ) (77 atoms): 110 s on 16 vCPUs (Intel Xeon).", "rev-vdW-DF2 single point in our DFT code, with a search for lower electronic states, 2 runs (74 to 77 atoms): 99 to 330 s each on 16 vCPUs (AMD EPYC, AMD EPYC 9755).", "RPBE single point in our DFT code, with a search for lower electronic states, 2 runs (74 to 77 atoms): 77 to 81 s each on 16 vCPUs (AMD EPYC).", "HSE06-D3(BJ) single point in our DFT code, with a search for lower electronic states (77 atoms): 30 s on one H100.", "ωB97M-V single point in our DFT code, with a search for lower electronic states (77 atoms): 61 s on one H100.", "rev-vdW-DF2 single point of a molecule in our DFT code, with a search for lower electronic states (3 atoms): 11 s on 8 vCPUs (AMD EPYC).", "RPBE single point of a molecule in our DFT code, with a search for lower electronic states (3 atoms): 8 s on 8 vCPUs (AMD EPYC).", "HSE06-D3(BJ) single point of a molecule in our DFT code, with a search for lower electronic states (3 atoms): 14 s on 8 vCPUs (AMD EPYC).", "HSE06-D3(BJ) single point in our DFT code, with a search for lower electronic states (74 atoms): 681 s on 16 vCPUs (AMD EPYC).", "rev-vdW-DF2 single points on 4 structures in our DFT code, with a search for lower electronic states (77 atoms): 1,204 s on 16 vCPUs (AMD EPYC 9755).", "RPBE single points on 4 structures in our DFT code, with a search for lower electronic states (77 atoms): 855 s on 16 vCPUs (AMD EPYC 9755).", "HSE06-D3(BJ) single points on 4 structures in our DFT code, with a search for lower electronic states (77 atoms): 92 s on one H100.", "r²SCAN+rVV10 force constants by finite differences in our DFT code, 5 runs (74 to 77 atoms): 542 to 2,029 s each on 16 vCPUs (AMD EPYC, AMD EPYC 9755, Intel Xeon).", "r²SCAN+rVV10 force constants by finite differences in our DFT code (3 atoms): 31 s on 8 vCPUs (AMD EPYC).", "search for paths from the adsorbed complex with the learned potential PET-MAD and D3(BJ) (77 atoms): 1,472 s on 8 vCPUs (AMD EPYC 9755).", "r²SCAN+rVV10 search for a saddle in our DFT code, with the learned potential PET-MAD choosing the steps, 2 runs (77 atoms): 285 to 466 s each on 16 vCPUs (AMD EPYC 9755)."]}